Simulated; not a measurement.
{"formula": "Zn4SeS3", "space_group": "P-43m", "property": "a dopant's or impurity's charge states, levels and formation energy", "of": {"defect": "N on Se's site"}, "series": ["Guests on Se's site in Zn4SeS3 (P-43m)", "N on Se's site in different crystals"], "results": {"r²SCAN": {"method": {"name": "r²SCAN supercell at one k-point, searched from several starting structures in PBEsol, corrected for its size, and set against HSE06's band edges", "program": "VASP 6.6.1 for the supercells and the alignment of the band edges, and our DFT code for the host's permittivities, gap in HSE06 and competing phases, with our own scripts for the search, the relaxations and the size correction", "known_error": "As it's run here, 23 levels of single acceptors were 0.20 eV from measured ones on average, or 48% of their mean depth, and mostly too deep. It gave no value for 1 more, which may be the harder ones. The tests of the method as it's run here weren't blind: the calculation, and our rules for which values count, were refined after results on those cases had been seen, though nothing was fitted to them. With earlier builds and no larger supercell, a blind test missed our pass mark on 15 acceptors, whose depths were 0.20 eV from measured ones on average (75% of the mean depth), and mostly too large. Localised holes have come out as much as 0.8 eV too deep, which for Zn in Ga₂O₃ was 108% of the measured depth. Formation energies were checked only for 8 interstitial 3d metals in Si, and were 0.43 eV (16%) from measured ones on average, and mostly too low.", "formation_energies": "They are VASP's, all raised by 0.09 eV, which is our DFT code's difference from it on single points at a charge of −1, each with its own elements. That is because VASP's PAW files here are lighter."}, "values": {"host_band_gap_in_HSE06_eV": 3.03, "stable_charges": [0, -1], "further_charges_may_be_stable": true, "transition_levels": [{"charges": "0/-1", "above_valence_band_eV": null, "below_conduction_band_eV": null}], "formation_energy_with_fermi_level_at_valence_band_top_eV": {"+2": 3.16, "+1": 3.05, "0": null, "-1": 3.08}, "formation_energy_with_fermi_level_in_mid_gap_eV": 1.57, "growth_for_these_energies": {"favours_the_defect": "most", "chemical_potentials_from_elements_at_0_K_eV": {"N": -1.03, "Se": -1.7}, "in_equilibrium_with": ["the phases into which the crystal would decompose, in its place", "N₂ gas at 1000 K and 1 bar", "elemental Zn", "solid ZnSe from the Materials Project"]}, "unpaired_electrons": {"0": 1, "-1": 0}}, "bader_charges": {"method": "Bader's partition of r²SCAN's density in our DFT code, on VASP's structures and spins, in units of e. They are usually much smaller than formal charges.", "by_the_cell's_charge": {"−1": {"guest": -1.49, "atom_that_it_replaces": -0.84, "nearest_neighbours": [{"element": "Zn", "count": 4, "mean_charge": 1.01, "in_the_perfect_crystal": 0.93}]}}}, "second_code": {"method": "Our DFT code repeated the stable states in r²SCAN as single points on VASP's structures and spins, with its own PAW files and its own energies of the elements. It then searched each for a lower electronic state, with the spin free and the atoms held. The structures, the band edges, any change in a larger supercell and any hydrogen-like estimate are taken from the first calculation, so those aren't checked. For a localised carrier only the closed shell at its structure was repeated, since its energy is taken from that.", "formation_energy_from_the_elements_in_mid_gap": {"VASP_eV": 2.16, "dft_eV": 2.24, "difference_as_percent": 3.9}, "search_by_charge": {"−1": "It found no state more than 0.05 eV lower."}}}, "HSE06": {"method": {"name": "HSE06 supercell at one k-point, with the atoms relaxed from where r²SCAN left them after a search in PBEsol, and corrected for its size", "program": "Our DFT code, after the semilocal runs in VASP 6.6.1, with our own scripts for the search, the relaxations and the size correction", "known_error": "As it's run here, 22 levels of single acceptors were 0.12 eV from measured ones on average, or 29% of their mean depth. It gave no value for 2 more, which may be the harder ones. The tests of the method as it's run here weren't blind: the calculation, and our rules for which values count, were refined after results on those cases had been seen, though nothing was fitted to them. It usually binds a localised hole less deeply than the study in r²SCAN does."}, "values": {"host_band_gap_eV": 3.03, "stable_charges": [1, 0, -1], "further_charges_may_be_stable": true, "transition_levels": [{"charges": "+1/0", "above_valence_band_eV": 0.05, "below_conduction_band_eV": 2.99}, {"charges": "0/-1", "rests_on": "a hydrogen-like model with r²SCAN's band mass", "above_valence_band_eV": 0.15, "below_conduction_band_eV": 2.88, "kind": "shallow acceptor"}]}}, "DD-RSH-CAM": {"method": {"name": "DD-RSH-CAM supercell at one k-point, with the atoms relaxed from where r²SCAN left them after a search in PBEsol, and corrected for its size", "program": "Our DFT code, after the semilocal runs in VASP 6.6.1, with our own scripts for the search, the relaxations and the size correction", "known_error": "As it's run here, 20 levels of single acceptors were 0.53 eV from measured ones on average, or 122% of their mean depth, and mostly too deep. We count that as a miss. It gave no value for 4 more, which may be the harder ones. The tests of the method as it's run here weren't blind: the calculation, and our rules for which values count, were refined after results on those cases had been seen, though nothing was fitted to them. Localised holes have come out over 1 eV too deep, which for Li in MgO is over 150% of the measured depth."}, "values": {"host_band_gap_eV": 3.71, "stable_charges": [2, 1, 0, -1], "further_charges_may_be_stable": true, "transition_levels": [{"charges": "+2/+1", "above_valence_band_eV": 0.27, "below_conduction_band_eV": 3.44}, {"charges": "+1/0", "above_valence_band_eV": 0.39, "below_conduction_band_eV": 3.32}, {"charges": "0/-1", "above_valence_band_eV": 0.51, "below_conduction_band_eV": 3.2}], "capture_of_a_carrier": {"charge_before": 0, "captures": "electron", "zero_phonon_line_eV": 3.2, "relaxation_energy_eV": 0.7, "mean_phonon_energy_meV": 30, "huang_rhys_factor": 23.4, "classical_barrier_to_nonradiative_capture_eV": 2.25, "emission_peak_if_radiative_eV": 2.5, "emission_width_at_300_K_eV": 0.47}}}}, "agreement": "The functionals r²SCAN, HSE06 and DD-RSH-CAM agree that this defect can turn negative (an acceptor level), but not on whether it can also turn positive (a donor level): in r²SCAN it is stable at a charge of 0 and −1; in HSE06 at +1, 0 and −1; in DD-RSH-CAM at +2, +1, 0 and −1. A level counts here however deep it is, and needn't dope the crystal. Further charges may be stable in each. Of the levels that can be compared, (+1/0) differs most: HSE06 and DD-RSH-CAM put it 2% and 11% of the way up their gaps, and differ by 9% of the gap. Levels that aren't settled in r²SCAN are left out of this comparison, and may differ more. These results aren't independent: the hybrids start from r²SCAN's structures and spins, or from each other's, and try no other charge, and r²SCAN takes HSE06's band edges.", "formation_energy_from_the_elements_in_mid_gap": {"about": "The guest comes from its element at 0 K, and any atom that it replaces returns to its own, so no compound limits their chemical potentials. The Fermi level is in the middle of HSE06's gap, and each method has its own lowest charge there. The elements have r²SCAN's structures and magnetic orders in each method, but for weak moments and moves worth under 0.05 eV, and any change that r²SCAN found in a larger supercell is added in each. Unless it's noted otherwise, the r²SCAN and rev-vdW-DF2 values are VASP's, shifted by our DFT code's difference from it on single points in r²SCAN. The HSE06 value comes from the same code and supercells as its levels, with no dispersion forces. The rev-vdW-DF2 value comes from single points in VASP on r²SCAN's structures and spins, at each charge within 0.5 eV of the lowest in r²SCAN. HSE06's and rev-vdW-DF2's formation energies haven't been checked against measurements.", "r²SCAN": {"program": "VASP, shifted towards our DFT code", "charge": -1, "energy_eV": 2.24}, "HSE06": {"program": "our DFT code", "charge": -1, "energy_eV": 2.4, "by_charge_with_fermi_level_at_valence_band_top_eV": {"−1": 3.92}}, "rev-vdW-DF2": {"program": "VASP, shifted towards our DFT code", "charge": -1, "energy_eV": 1.77}, "agreement": {"on_the_sign": "they agree", "spread_eV": 0.63, "spread_as_percent_of_the_mean_size": 29}}, "explaining_quantities": {"about": "These are for the first supercell, and the charges that came out stable, except those whose energy is only an estimate. Each functional relaxes from the last one's structure, and stops once it's predicted to gain under 8 meV more (16 in r²SCAN, after its first step), so distances may be a few hundredths of an Å off its own minimum, or still the last one's. One k-point can split bonds that should be equal, by as much as 6% for a soft centre in a narrow gap, and so a splitting of that size doesn't show a real distortion. A guest's move off its site may be false too. Orbitals are Kohn–Sham ones at the supercell's one k-point, which misses the band edges, and count from that functional's own valence-band top with no correction for the cell's charge, so they aren't transition levels. The nearest atoms needn't all be bonded.", "host_band_edges_on_r²SCAN's_structure_with_the_mean_potentials_aligned": {"r²SCAN": {"valence_band_top_eV": 0.0, "conduction_band_bottom_eV": 2.4}, "HSE06": {"valence_band_top_eV": -0.42, "conduction_band_bottom_eV": 2.62}}, "host_static_permittivity_in_r²SCAN_principal_values": [8.8, 8.8, 8.8], "r²SCAN": {"moments_and_shares": "within VASP's atomic spheres", "nearest_atoms_of_the_replaced_atom_Å": {"Zn": [2.42, 2.42, 2.43, 2.43]}, "by_charge": {"0": {"is_settled": false, "nearest_atoms_Å": {"Zn": [1.98, 2.01, 2.02, 2.04]}, "guest_off_its_site_Å": 0.03, "largest_move_of_a_host_atom_Å": 0.43, "percent_of_the_trapped_carrier_on_the_guest": 34}, "-1": {"no_atom_moved_in_this_functional": true, "nearest_atoms_Å": {"Zn": [1.96, 1.96, 1.96, 1.97]}, "guest_off_its_site_Å": 0.01, "largest_move_of_a_host_atom_Å": 0.47, "the_cell's_moment_μB": 0, "highest_filled_orbital": {"eV": -0.37, "percent_on_the_guest": 15}, "lowest_empty_orbital": {"eV": 3.76, "percent_on_the_guest": 7}}}}, "HSE06": {"moments_and_shares": "Hirshfeld's and Voronoi's, in our DFT code", "nearest_atoms_of_the_replaced_atom_Å": {"Zn": [2.42, 2.42, 2.42, 2.42]}, "by_charge": {"+1": {"nearest_atoms_Å": {"S": [1.82], "Zn": [2.0, 2.03, 2.04]}, "guest_off_its_site_Å": 1.14, "largest_move_of_a_host_atom_Å": 1.08, "the_cell's_moment_μB": 0, "highest_filled_orbital": {"eV": -0.19, "percent_on_the_guest": 20}, "lowest_empty_orbital": {"eV": 3.42, "percent_on_the_guest": 12}}, "-1": {"nearest_atoms_Å": {"Zn": [1.96, 1.96, 1.96, 1.96]}, "guest_off_its_site_Å": 0.01, "largest_move_of_a_host_atom_Å": 0.47, "the_cell's_moment_μB": 0, "highest_filled_orbital": {"eV": -0.42, "percent_on_the_guest": 5}, "lowest_empty_orbital": {"eV": 4.47, "percent_on_the_guest": 5}}}}, "DD-RSH-CAM": {"moments_and_shares": "Hirshfeld's and Voronoi's, in our DFT code", "nearest_atoms_of_the_replaced_atom_Å": {"Zn": [2.42, 2.42, 2.42, 2.42]}, "by_charge": {"+2": {"nearest_atoms_Å": {"S": [1.66], "Zn": [2.12, 2.15, 2.19]}, "guest_off_its_site_Å": 1.22, "largest_move_of_a_host_atom_Å": 1.24, "the_cell's_moment_μB": 1, "moment_on_the_guest_μB": 0.44, "highest_filled_orbital": {"eV": -0.29, "percent_on_the_guest": 17}, "lowest_empty_orbital": {"eV": 1.79, "percent_on_the_guest": 32}}, "+1": {"nearest_atoms_Å": {"S": [1.8], "Zn": [2.0, 2.03, 2.03]}, "guest_off_its_site_Å": 1.14, "largest_move_of_a_host_atom_Å": 1.09, "the_cell's_moment_μB": 0, "highest_filled_orbital": {"eV": -0.12, "percent_on_the_guest": 20}, "lowest_empty_orbital": {"eV": 4.01, "percent_on_the_guest": 11}}, "0": {"nearest_atoms_Å": {"Zn": [2.04, 2.06, 2.06, 2.1]}, "guest_off_its_site_Å": 0.04, "largest_move_of_a_host_atom_Å": 0.4, "the_cell's_moment_μB": 1, "moment_on_the_guest_μB": 0.69, "highest_filled_orbital": {"eV": -0.44, "percent_on_the_guest": 0}, "lowest_empty_orbital": {"eV": 1.5, "percent_on_the_guest": 53}}, "-1": {"nearest_atoms_Å": {"Zn": [1.96, 1.96, 1.96, 1.96]}, "guest_off_its_site_Å": 0.01, "largest_move_of_a_host_atom_Å": 0.47, "the_cell's_moment_μB": 0, "highest_filled_orbital": {"eV": -0.38, "percent_on_the_guest": 4}, "lowest_empty_orbital": {"eV": 5.15, "percent_on_the_guest": 1}}}}}, "structure": {"host": {"relaxed_in": "r²SCAN", "relaxed_by": "our DFT code", "cell": {"a": 5.459}, "sites": [["Zn", "4e", 0.2564, 0.2564, 0.2564], ["Se", "1a", 0, 0, 0], ["S", "3c", 0, 0.5, 0.5]], "starting_structure": "an ordered model of a disordered alloy, made by putting other elements into a structure from the Materials Project or the Crystallography Open Database and relaxing it with the learned potential PET-OMat"}, "defect_in_r²SCAN": {"supercell_vectors_Å": [[-5.459, -5.459, 5.459], [-5.459, 5.459, 5.459], [-5.459, 0.0, -10.918]], "the_16_nearest_atoms_from_the_guest_by_charge_Å": {"0, not settled": [["Zn", 1.18, -1.08, -1.17], ["Zn", -1.22, 1.1, -1.16], ["Zn", 1.16, 1.1, 1.23], ["Zn", -1.23, -1.07, 1.23], ["S", -0.01, -2.63, -2.63], ["S", 2.63, 2.63, 0.02], ["S", 2.64, -2.63, 0.01], ["S", -0.02, 2.64, -2.64], ["S", -0.03, -2.62, 2.66], ["S", -2.67, -2.63, 0.04], ["S", -2.68, 2.64, 0.03], ["S", -0.02, 2.65, 2.68], ["S", -2.71, 0.0, -2.66], ["S", 2.67, 0.0, 2.7], ["S", 2.68, 0.02, -2.69], ["S", -2.72, 0.02, 2.73]], "-1": [["Zn", 1.13, 1.14, 1.13], ["Zn", 1.13, -1.13, -1.13], ["Zn", -1.14, -1.13, 1.13], ["Zn", -1.14, 1.14, -1.14], ["S", 0.0, 2.66, 2.66], ["S", 2.67, -0.01, 2.66], ["S", 0.0, 2.65, -2.68], ["S", -2.67, 2.66, 0.0], ["S", 2.67, 2.66, -0.01], ["S", -0.02, -2.67, 2.66], ["S", -2.67, 0.0, -2.67], ["S", 2.67, -2.67, -0.02], ["S", 0.02, -2.67, -2.67], ["S", -2.67, -2.68, 0.01], ["S", -2.67, -0.02, 2.68], ["S", 2.68, -0.02, -2.69]]}}}, "notes": {"on all the methods": ["Charges from +3 to −1 were calculated, in a supercell of 48 atoms whose images lie 9.5 Å apart. There, at one mean-value k-point, away from Γ, VASP relaxed 53 defect structures with PBEsol, and then, with r²SCAN, the best at each charge that the defect held. A relaxation stops, often at its first step in the second functional, once it is predicted to gain under 4 meV more in the first or 8 meV in the second (16 after its first step), and that gain is counted. One that runs out of steps may have up to 50 meV left. The size correction (after Kumagai and Oba) uses a static permittivity of 8.8. Of the structures in PBEsol, 28 began from random distortions, at charges of +2, +1 and −1, and 17 of these came to no usable end. Where PBEsol left other forms near the best there, the lowest few were relaxed in r²SCAN too. Last, four in PBEsol began from the best structure of a nearby charge. That stage found no clearly lower state that is counted.", "Only the nearest neighbours are listed, so longer bonds may be left out.", "Every value leaves out spin–orbit coupling, which in r²SCAN narrows the host's gap by 0.05 eV (2%).", "The host was relaxed with its symmetry kept. On a coarser k-mesh that both codes took, VASP's gap with the supercell's PAW files differs from our DFT code's in HSE06 by −0.020 eV (−0.7%), and in DD-RSH-CAM by −0.018 eV (−0.5%).", "DD-RSH-CAM's share of exact exchange comes from the electronic permittivity in r²SCAN, and wasn't made self-consistent. Fitted to the screening in the random-phase approximation on r²SCAN's bands, its inverse range is 1.28 Å⁻¹.", "The search can still miss a lower structure. In 91 settled defects of a random sample, twelve further random starting structures at each charge that they held lowered the least energy at some Fermi level by over 0.1 eV in 11, in r²SCAN's first supercell. The median of those falls was 0.4 eV (17% of the gap), and the largest 1.9 eV. Counting unstable charges too, 27 of 424 states fell by over 0.1 eV. This record's values include no such further random structures.", "To scale any error here, 0.1 eV is 3.3% of this crystal's gap in HSE06. The tests and other runs of ours that the methods' notes cite mostly used earlier builds of the programs."], "on r²SCAN": ["Aligned by the mean electrostatic potential, HSE06's valence-band top lies 0.42 eV below r²SCAN's, and its conduction-band bottom 0.21 eV above r²SCAN's, whose gap is 2.40 eV with the supercell's settings. Unless it is said below, a deep level stays put while those edges move, so its depth changes by that edge's shift.", "With r²SCAN, VASP also ran the states that are stable or nearly so in a larger supercell, of 96 atoms whose images lie 13.4 Å apart, but at a charge of 0, a carrier that was held in the first cell didn't stay localised there by our test, which can be too strict. So they all keep the first cell's energies, of which that state's is less sure than usual. In the larger cell the trapped hole spread out. So it isn't settled that the hole traps itself, and its trapped structure may come from the first cell's small size.", "It isn't known whether the defect can turn positive.", "At a charge of −1, it has 4 Zn at 1.97 Å, where Se had 4 Zn at 2.42 Å. At a charge of 0 the defect has the localised hole. 34% of its orbital is on one N, with 8% on one Zn nearby. The N's 4 bonds to Zn, of 1.97 Å, lengthen by between 0.02 and 0.08 Å.", "At a charge of +1 it or the atoms near it can rearrange, but the best such structure that was found misses being stable by 0.14 eV where it comes nearest: it has 1 S at 1.82 Å and 3 Zn at 2.01 to 2.05 Å, where Se had 4 Zn at 2.42 Å (of which 1 Zn is now 3.97 Å away), and lies 1.1 Å off the site, and one S atom has moved 1.1 Å towards the defect's site.", "These energies put the crystal 8 meV per atom above its competing phases of other formulas, which is within the functional's error, so it is taken as level with them, which narrows the chemical potentials' range or fixes them.", "The following capture's numbers are only for information, and aren't settled, since the energy of one of its two charges isn't. At a charge of 0 the defect can capture an electron from the conduction-band bottom, which frees 2.86 eV. The atoms then move, by 2.1 amu^½ Å in mass-weighted distance, and give 0.30 eV to phonons, so the emission peaks at 2.56 eV. Of that relaxation, 0.13 eV is the correction for the cell's size, mostly for the ions' polarisation beyond it. The motion and its forces are only those within the cell. By the forces that set off that motion, the phonons' mean energy is 33 meV, and so the Huang–Rhys factor is 9.1. That makes the band 0.23 eV wide at half its height in the cold, and 0.31 eV at 300 K. The two states' parabolas cross 5.5 eV up, which is the classical barrier to capture without light. Any error in HSE06's gap passes into these energies.", "At a charge of 0 the hole was trapped only in the first supercell, so it may be shallow, and that charge's energy and levels aren't settled.", "These numbers aren't settled, and are only for information. With the Fermi level at the valence-band top, the formation energy came out at 2.91 eV at a charge of 0. A localised carrier's energy is from an orbital of the distorted cell without it, and moves with its band edge from r²SCAN to HSE06. Counted from the valence-band top, the runs put the level (0/−1) at 0.17 eV.", "N₂ is taken as no richer than at 1000 K and 1 bar, and all else is at 0 K.", "HSE06 often makes so wide a gap too narrow, by a few tenths of an eV or, in the widest, by over 2 eV, so levels may lie further from one edge or both than is given, and one just inside the true gap may be missed. The edges' error also passes into the formation energies of charged states, and of those with a shallow or localised carrier.", "The chemical potentials rest on energies at 0 K in r²SCAN, by our DFT code, of the elements, the host and any competing phases, each relaxed within its symmetry and searched for lower magnetic states in small cells. Those phases were picked from lists of known and predicted crystals by earlier calculations and learned potentials' estimates, so one may have been missed. Unmeasured cells that seem to be only the host with a little of the guest weren't counted."], "on HSE06": ["Our DFT code then relaxed the perfect cell and five of the defect's structures in HSE06, on the same lattice. The perfect cell's atoms moved by up to 0.01 Å, which gained 0.00 eV, and the defect's structures were given the same moves beforehand. The valence-band top and the gap of 3.03 eV are HSE06's by our DFT code for the crystal's own cell, whose atoms were relaxed likewise, but on a k-mesh and with its symmetry kept. That hardly changed the gap.", "At each structure's end our DFT code searched for a lower electronic state, with the net spin free. The atoms were held in that search, so it can miss a state that is lower only once they have moved. For the states that count it found none more than 0.03 eV lower.", "With r²SCAN, VASP also ran the states that are stable or nearly so in a larger supercell, of 96 atoms whose images lie 13.4 Å apart, but at a charge of 0, a carrier that was held in the first cell didn't stay localised there by our test, which can be too strict. So they all keep the first cell's energies, of which that state's is less sure than usual.", "As the Fermi level rises through the gap, the defect's charge goes from +1 to 0, then −1. (+1/0) lies 0.05 eV above the valence-band top and 2.99 eV below the conduction-band bottom. (0/−1) is shallow: no deeper state of its hole was found, and a hydrogen-like model with a calculated band mass of 0.87 free-electron masses binds it by roughly 0.15 eV.", "Counting from the valence-band top, the study from r²SCAN's energies, in the same gap, has (0/−1) at 0.17 eV. That study's energy at a charge of 0 isn't plain r²SCAN's, whose self-interaction tends to spread a carrier. The trapped hole's energy is taken from its orbital, as calculated in the same structure without that carrier. Not all of that study's levels are settled.", "At a charge of −1, it has 4 Zn at 1.96 Å, where Se had 4 Zn at 2.42 Å. At a charge of +1, it has 1 S at 1.82 Å and 3 Zn at 2.00 to 2.04 Å, where Se had 4 Zn at 2.42 Å (of which 1 Zn is now 3.97 Å away), and lies 1.1 Å off the site, and one S atom has moved 1.1 Å towards the defect's site.", "The defect's own relaxation in HSE06 gained 0.05 eV at +3, 0.05 eV at +2, 0.01 eV at +1, 0.04 eV at 0 and 0.00 eV at −1.", "No starting structure put a second hole into the first one's distortion, so a state with two may lie lower than any here, which would deepen its level or add one.", "A shallow level's depth isn't the hybrid's own, since the model takes the mass and permittivity that the study in r²SCAN used. The level (+1/0) lies so near the valence-band top that the charge +1 may not be stable. HSE06 often makes so wide a gap too narrow, by a few tenths of an eV or, in the widest, by over 2 eV, so levels may lie further from one edge or both than is given, and one just inside the true gap may be missed."], "on DD-RSH-CAM": ["Our DFT code then relaxed the perfect cell and five of the defect's structures in DD-RSH-CAM, on the same lattice. The perfect cell's atoms moved by up to 0.01 Å, which gained 0.00 eV, and the defect's structures were given the same moves beforehand. The valence-band top and the gap of 3.71 eV are DD-RSH-CAM's by our DFT code for the crystal's own cell, whose atoms were relaxed likewise, but on a k-mesh and with its symmetry kept. That widened the gap by 0.01 eV. DD-RSH-CAM's share of exact exchange falls from 100% at short range to 18% at long range, which is the inverse of the crystal's electronic permittivity, and is half way between at 0.4 Å.", "At each structure's end our DFT code searched for a lower electronic state, with the net spin free. The atoms were held in that search, so it can miss a state that is lower only once they have moved. For the states that count it found none more than 0.03 eV lower.", "With r²SCAN, VASP also ran the states that are stable or nearly so in a larger supercell, of 96 atoms whose images lie 13.4 Å apart, but at a charge of 0, a carrier that was held in the first cell didn't stay localised there by our test, which can be too strict. So they all keep the first cell's energies, of which that state's is less sure than usual.", "As the Fermi level rises through the gap, the defect's charge goes from +2 to +1, then 0, then −1. (+2/+1) lies 0.27 eV above the valence-band top and 3.44 eV below the conduction-band bottom. (+1/0) lies 0.39 eV above the valence-band top and 3.32 eV below the conduction-band bottom. (0/−1) lies 0.51 eV above the valence-band top and 3.20 eV below the conduction-band bottom.", "Counting from the valence-band top, the study from r²SCAN's energies, in HSE06's gap of 3.0 eV, has (0/−1) at 0.17 eV. That puts (0/−1) 2.86 eV below HSE06's conduction-band bottom. That study's energy at a charge of 0 isn't plain r²SCAN's, whose self-interaction tends to spread a carrier. The trapped hole's energy is taken from its orbital, as calculated in the same structure without that carrier. Not all of that study's levels are settled.", "At a charge of −1, it has 4 Zn at 1.96 Å, where Se had 4 Zn at 2.42 Å. At a charge of 0, with one unpaired electron and 69% of the atoms' spin on one N, it has 4 Zn at 2.04 to 2.10 Å, where Se had 4 Zn at 2.42 Å. At a charge of +1, it has 1 S at 1.80 Å and 3 Zn at 2.00 to 2.03 Å, where Se had 4 Zn at 2.42 Å (of which 1 Zn is now 3.93 Å away), and lies 1.1 Å off the site, and one S atom has moved 1.1 Å towards the defect's site. At a charge of +2, with one unpaired electron and 79% of the atoms' spin on one N and one S, it has 1 S at 1.66 Å and 3 Zn at 2.12 to 2.19 Å, where Se had 4 Zn at 2.42 Å (of which 1 Zn is now 4.08 Å away), and lies 1.2 Å off the site, and one S atom has moved 1.2 Å towards the defect's site.", "The defect's own relaxation in DD-RSH-CAM gained 0.07 eV at +3, 0.08 eV at +2, 0.03 eV at +1, 0.10 eV at 0 and 0.01 eV at −1.", "At a charge of 0 the defect can capture an electron from the conduction-band bottom, which frees 3.20 eV. The atoms then move, by 3.5 amu^½ Å in mass-weighted distance, and give 0.70 eV to phonons, so the emission peaks at 2.50 eV. Of that relaxation, 0.14 eV is the correction for the cell's size, mostly for the ions' polarisation beyond it. The motion and its forces are only those within the cell. By the forces that set off that motion, the phonons' mean energy is 30 meV, and so the Huang–Rhys factor is 23. That makes the band 0.34 eV wide at half its height in the cold, and 0.47 eV at 300 K. The two states' parabolas cross 2.3 eV up, which is the classical barrier to capture without light. Any error in DD-RSH-CAM's gap passes into these energies. Stiff modes rule the phonons' mean energy, so the Huang–Rhys factor is a lower bound. This hybrid's light, as it's calculated here, wasn't checked against measurement. In r²SCAN a carrier at a charge of 0 didn't stay localised in the larger supercell. The hybrid wasn't run there, so the first cell's small size may be what holds its own, and this capture's numbers are less sure.", "That near the valence-band top, and at so high a charge, (+2/+1) may not lie in the gap at all, given the error of the correction for the cell's size.", "No starting structure put a second hole into the first one's distortion, so a state with two may lie lower than any here, which would deepen its level or add one.", "The charges +1 and 0 are stable by 0.06 eV at most, which is within this method's error, so they may not all be stable.", "The search can miss holes that are trapped on separate anions, and the hybrid was given a further start for them only where its notes say so, on one choice of atoms. So a state with several holes may lie lower than any here, by some tenths of an eV or more, which would move or add levels on the valence band's side."]}, "run_times": ["HSE06 single point, with a search for lower states, in our DFT code (48 atoms): 259 s on 8 vCPUs (Intel Xeon).", "HSE06 relaxation, with a search for lower states, in our DFT code, 6 runs (48 atoms): 238 to 1,868 s each on 8 vCPUs (AMD EPYC, Intel Xeon).", "HSE06 band edges of the host in our DFT code, 2 runs (8 atoms): 12 to 24 s each on 16 vCPUs (AMD EPYC, Intel Xeon).", "HSE06 relaxation of the host's own cell in our DFT code (8 atoms): 12 s on 8 vCPUs (AMD EPYC).", "DD-RSH-CAM single point, with a search for lower states, in our DFT code, 2 runs (48 atoms): 134 to 411 s each on 8 vCPUs (AMD EPYC, Intel Xeon).", "DD-RSH-CAM relaxation, with a search for lower states, in our DFT code, 6 runs (48 atoms): 292 to 2,841 s each on 8 vCPUs (AMD EPYC, Intel Xeon).", "DD-RSH-CAM band edges of the host in our DFT code, 2 runs (8 atoms): 18 to 31 s each on 16 vCPUs (AMD EPYC, Intel Xeon).", "DD-RSH-CAM relaxation of the host's own cell in our DFT code (8 atoms): 11 s on 8 vCPUs (AMD EPYC).", "HSE06 single point of a reference in our DFT code, 2 runs (2 to 3 atoms): 8 to 26 s each on 8 vCPUs (AMD EPYC).", "r²SCAN single point, with a search for lower states, in our DFT code, 3 runs (48 atoms): 31 to 33 s each on 8 vCPUs (AMD EPYC).", "r²SCAN single point of a reference in our DFT code, 2 runs (2 to 3 atoms): 3 to 4 s each on 8 vCPUs (AMD EPYC)."]}